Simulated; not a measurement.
{"formula": "YPtSn", "space_group": "Pnma", "property": "Mössbauer parameters", "of": {"nucleus": "119Sn"}, "method": {"name": "r²SCAN", "program": "dft", "known_error": "In our tests its isomer shifts missed 27 measured ones by 0.12 mm/s on average, and its splittings were typically a quarter off, and too large for tin(II)."}, "notes": ["The parameters are for atoms at rest. Velocities are for the γ ray of 23.87 keV. The splitting has the sign of eQVzz, for the excited level's tabulated quadrupole moment Q of −132 mb (Stone, IAEA, INDC(NDS)-0833, 2021).", "The isomer shift is against CaSnO₃ or SnO₂, from the density at the nucleus by a straight line that is fitted to the measured shifts of 27 sites. How well it ranks similar crystals hasn't been tested.", "Spin–orbit coupling is left out, which can move the gradients at and beside Pt and Sn. In our tests it moved some heavy elements' by next to nothing, and Bi's in Bi₂Se₃ by over half.", "The remaining notes are on the crystal's structure and ground state.", "A real form can lie above another if it is made at high pressure or temperature. DFT can also misrank two forms, as r²SCAN puts rutile above anatase, and hcp Co above bcc."], "structure": {"cell": {"a": 7.219, "b": 4.542, "c": 7.994}, "sites": [["Y", "4c", 0.0106, 0.25, 0.1966], ["Pt", "4c", 0.2854, 0.25, 0.91], ["Sn", "4c", 0.1787, 0.25, 0.585]], "relaxed_in": "r²SCAN", "starting_structure": "a calculated one from the Materials Project"}, "values": {"sites": {"Sn": {"isomer_shift_mm_per_s": 1.59, "quadrupole_splitting_mm_per_s": -0.84, "Vzz_1e21_V_per_m2": 10.1, "asymmetry": 0.01, "Vzz_axis": "at 87° to its shortest bond (to Pt)"}}}, "ground_state": {"method": "r²SCAN", "program": "dft", "energy_above_hull_meV_per_atom": 12, "magnetic_order": "none"}, "notes_on_the_results": {"notes": ["By Löwdin's projections, Sn's valence shell holds 1.36 s and 3.10 p electrons, of which the p orbital along the axis of Vzz holds 0.98 electrons, and the two across it 1.06 each on average. These counts move charge from anions to cations, so they compare only between sites with like neighbours, and to about 0.03 electron. In our tests an imbalance of under 0.2 electron followed the gradient poorly. In a few test crystals an s electron was worth about +3.6 mm/s of shift, and a p electron −0.4.", "The remaining notes are on the crystal's structure and ground state.", "The crystal lies 12 meV per atom above another structure of this formula, one built by analogy with a form of TbPtSn, in space group P-62m."]}, "run_times": {"this_property": ["r²SCAN single point with electric field gradients (12 atoms, 672 k-points): 15 s on 16 vCPUs (AMD EPYC).", "r²SCAN single point with electric field gradients (12 atoms, 320 k-points): 29 s on 4 vCPUs (AMD EPYC).", "r²SCAN single point (12 atoms, 320 k-points): 49 s on 4 vCPUs (AMD EPYC).", "Together these used 9.2 vCPU-minutes."]}}